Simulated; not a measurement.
{"material": "amorphous SiO₂/largely crystalline HfO₂ with an oxide layer of 50% Dy and 50% Ti", "family": "dipole layers between amorphous silica and largely crystalline hafnia", "design": {"dopant": "Dy", "codopant": "Ti", "share": 50}, "added_cations_1e14_per_cm2": {"Dy": 3.63, "Ti": 3.63}, "method": "Learned potentials made this structure. NEP89 quenched the two films, and PET-MAD relaxed them, and then, with every mass set to 25 u, melted the middle of the stack at 5000 K, held it at 3200 K for 4.5 ps, cooled it to 1400 K in 9 ps and then to 100 K, and relaxed it. r²SCAN in our DFT code at 500 eV (PAW, Γ point, dipole correction) then relaxed it for up to 12 steps, towards 0.12 eV/Å. Atoms tagged 0 stayed where the potentials put them, and those tagged 2 moved as one body. The undoped stacks' and crystalline oxides' values were calculated beforehand in our DFT code, with the same PAW files. A threshold shift is the vacuum step of a blank, which is the same stack with a layer of HfO₂, less this stack's. The learned potential is poor for open 4f shells, so it melted Y in place of Dy, and only the DFT relaxation tells the two apart. There Dy is trivalent, with its 4f electrons held in the core, so their levels are left out of the gap.", "check_against_measurements": "This method missed its check: for six elements, differences between mean shifts were 0.32 V off, where 0.25 was allowed and predicting no change gives 0.44. That supports a large change's direction, and not its size. The other quantities are unchecked. Measured with Dy alone, in other stacks: about −0.25 V from a 1 nm cap, of which an unknown share reached the interface (Van Elshocht et al., Journal of Vacuum Science and Technology B 27, 209, 2009). Measured with Ti alone, in other stacks: about +0.25 V for 1 nm of its oxide (Maeng et al., Applied Physics Letters 96, 082905, 2010).", "limits": "There is no silicon channel, gate metal or fixed charge, and the layer was put at the interface by hand. The potentials have no explicit long-range electrostatics. PET-MAD's energies favour large dipoles more than r²SCAN's do, so it probably exaggerates differences between layers. The slab's free faces can set its gap. The melt's height is fixed by an assumed volume for each oxide, which the added thickness mostly repeats.", "note": "This is one small glass. Its step scatters from glass to glass by 0.6 to 1.2 V, depending on the layer, so only the mean of many is a prediction. A state's shares are as our DFT code divides it among the atoms, and another division would give other shares.", "caution": "Some of these results are doubtful; see the notes after them.", "zero_of_the_shifts": "The blank only adds HfO₂ to HfO₂, which should shift nothing, yet its vacuum step lies 0.26 ± 0.05 V from that of the stack with no layer, for an unknown cause. So the zero of these shifts is unsure by about that much, and those from the blank were mostly more negative than the measured ones. This layer's mean shift is negative from the blank and positive from the stack with no layer, so the calculation doesn't show which way it moves a threshold.", "threshold_shift_of_all_cells_V": {"mean": -0.219, "standard_error": 0.068, "cells": 127, "mean_from_the_stack_with_no_layer": 0.053}, "r2SCAN": {"vacuum_step_hafnia_less_silica_eV": -0.416, "slab_gap_eV": 3.175, "highest_filled_state_shares": {"O": 0.96, "Si": 0.0, "Hf": 0.04, "Ti": 0.0, "Dy": 0.0}, "lowest_empty_state_shares": {"O": 0.19, "Si": 0.0, "Hf": 0.01, "Ti": 0.79, "Dy": 0.01}, "threshold_shift_V": -1.512, "largest_force_left_eV_per_angstrom": 0.112, "dopants": {"Dy": {"effective_coordination_number": 5.32, "oxygen_bond_angstrom": 2.276, "share_of_its_oxygens_on_Si": 0.39, "share_of_its_oxygens_on_Hf": 0.28}, "Ti": {"effective_coordination_number": 4.43, "oxygen_bond_angstrom": 1.889, "share_of_its_oxygens_on_Si": 0.07, "share_of_its_oxygens_on_Hf": 0.5}}, "Si_O_Si_bridges": 45, "oxygens_on_one_Si": 6, "O_O_bonds": 0}, "structure_from_the_learned_potentials": {"cell_angstrom": [10.5, 10.5, 29.0], "elements": "O O O O Si O O Si Si Si O O Si O O O O Si Si O O O O O Si Si O Si O O O O O Si Si Si O Si Si Si Si O O O O O O Si O O O O O O O O O O Si Si Si O O Si O O Si O O O Si O O O O O Hf O O Hf O O O O Hf O O O O O O O Hf O Hf O Hf O O Hf O O Hf Hf Hf Hf O Hf Hf O O Hf O O Hf O O O O O O Hf Hf O Hf O O O O O Hf Hf Hf O O Hf O Hf O O Hf O O O Ti Dy O Ti O O Dy O O Ti O O O Ti O O O O O Dy O Dy", "tags": "1011010000011000100100010110010101111111100011011001010111101110100100012111122221221221111122111222111211122112121221212111211212122222122112221111111111111111111111", "positions_angstrom": [[2.302, 6.607, 10.44], [8.428, 9.501, 7.439], [1.143, 2.547, 9.689], [0.684, 4.302, 19.396], [6.46, 1.243, 5.962], [7.211, 9.719, 12.042], [7.334, 5.438, 5.68], [0.918, 10.482, 6.477], [5.293, 10.36, 8.207], [8.407, 6.592, 6.138], [3.147, 2.494, 6.046], [9.31, 5.159, 12.935], [7.167, 8.322, 11.306], [2.041, 4.934, 6.016], [6.105, 4.55, 7.929], [6.341, 0.931, 7.555], [5.224, 0.108, 9.808], [0.314, 2.493, 8.289], [7.405, 8.448, 8.134], [1.463, 9.745, 10.655], [0.814, 1.424, 7.199], [8.409, 8.034, 5.307], [5.873, 8.886, 7.746], [0.342, 6.235, 17.837], [0.693, 5.272, 6.884], [3.473, 8.788, 13.845], [5.524, 1.553, 12.187], [3.574, 0.929, 6.091], [9.287, 2.164, 8.682], [5.136, 2.717, 9.741], [3.861, 0.274, 7.566], [2.624, 10.155, 13.373], [2.281, 0.068, 5.579], [0.474, 9.425, 9.339], [2.715, 6.578, 12.012], [0.185, 5.183, 12.124], [5.035, 5.284, 10.075], [0.877, 6.542, 9.651], [8.924, 1.26, 9.954], [7.935, 6.046, 12.978], [1.426, 10.298, 12.228], [7.872, 6.982, 7.63], [10.147, 10.115, 5.528], [5.003, 0.852, 5.293], [4.872, 9.533, 14.129], [0.044, 7.911, 9.625], [0.218, 3.897, 7.548], [5.741, 1.46, 10.594], [1.679, 1.384, 11.993], [9.927, 5.966, 6.112], [1.153, 6.205, 8.111], [5.753, 7.466, 11.376], [7.592, 0.254, 5.302], [3.203, 8.033, 12.427], [3.555, 4.084, 8.056], [7.396, 1.412, 10.4], [6.673, 5.208, 12.297], [3.995, 5.632, 12.336], [0.719, 2.413, 11.256], [6.264, 4.364, 6.298], [5.405, 5.886, 11.522], [9.682, 10.366, 9.647], [10.473, 5.528, 10.546], [4.898, 4.13, 8.97], [9.659, 1.865, 11.321], [6.743, 2.852, 5.848], [3.355, 4.049, 6.431], [0.862, 3.727, 12.144], [0.94, 9.397, 7.681], [4.732, 4.597, 5.742], [8.635, 9.6, 5.83], [7.528, 8.484, 9.729], [4.56, 9.516, 21.892], [5.693, 9.62, 17.997], [3.052, 6.11, 17.84], [0.386, 9.442, 18.111], [6.964, 5.919, 16.297], [7.329, 0.77, 23.652], [2.031, 9.514, 21.686], [0.789, 2.516, 23.274], [7.329, 7.772, 23.663], [8.251, 9.828, 14.703], [7.329, 4.265, 23.658], [4.886, 4.27, 23.7], [4.398, 0.799, 18.272], [4.885, 7.764, 23.703], [4.564, 2.518, 21.887], [8.461, 7.79, 20.084], [5.594, 2.576, 18.064], [6.569, 1.476, 14.89], [3.143, 4.347, 20.05], [10.377, 8.019, 15.694], [6.034, 2.517, 23.281], [9.807, 9.516, 21.895], [4.446, 4.165, 18.518], [7.624, 6.438, 14.494], [7.093, 2.489, 19.521], [4.887, 0.769, 23.703], [7.28, 6.025, 21.703], [6.032, 9.516, 23.284], [5.698, 7.582, 16.374], [5.936, 7.733, 19.661], [9.706, 0.646, 18.178], [0.784, 6.017, 23.277], [1.715, 2.536, 19.552], [1.843, 9.493, 19.566], [0.219, 2.487, 17.663], [3.446, 7.766, 22.172], [6.028, 6.017, 23.284], [3.077, 2.571, 18.104], [8.01, 1.846, 17.602], [8.693, 7.768, 22.185], [0.101, 9.904, 13.084], [7.279, 9.518, 21.699], [7.092, 5.914, 19.611], [4.563, 6.018, 21.884], [10.141, 4.27, 23.705], [8.478, 0.791, 19.968], [2.082, 7.77, 23.65], [5.851, 4.197, 19.97], [9.809, 6.02, 21.891], [1.81, 6.087, 19.541], [7.029, 9.555, 19.579], [3.147, 0.754, 20.006], [3.449, 4.268, 22.169], [3.216, 7.68, 20.003], [4.449, 0.666, 16.257], [2.036, 2.519, 21.686], [3.218, 9.402, 18.11], [2.082, 4.263, 23.643], [4.566, 7.77, 18.17], [3.451, 0.767, 22.169], [8.697, 4.269, 22.184], [10.142, 0.768, 23.703], [9.812, 2.52, 21.891], [0.787, 9.514, 23.276], [8.354, 9.493, 17.988], [8.699, 0.768, 22.181], [2.082, 0.764, 23.64], [8.372, 4.261, 19.909], [9.648, 7.862, 18.424], [2.033, 6.023, 21.69], [10.14, 7.765, 23.707], [7.284, 2.522, 21.697], [10.194, 4.39, 17.634], [1.487, 6.536, 15.917], [1.344, 6.131, 12.835], [7.581, 2.735, 15.946], [6.344, 4.095, 15.721], [2.87, 7.894, 15.018], [4.099, 1.284, 14.284], [1.959, 2.121, 14.866], [0.656, 7.727, 19.868], [0.434, 2.385, 15.625], [8.09, 6.59, 17.886], [5.914, 0.789, 19.807], [9.105, 2.498, 14.816], [10.002, 9.586, 14.893], [8.246, 7.316, 12.023], [5.66, 5.717, 18.02], [8.557, 4.339, 16.879], [0.654, 4.372, 16.036], [0.645, 0.835, 19.651], [7.712, 0.964, 13.097], [10.407, 0.507, 16.049], [6.264, 9.698, 15.846]]}, "structure_after_r2SCAN": {"cell_angstrom": [10.5, 10.5, 29.0], "elements": "O O O O Si O O Si Si Si O O Si O O O O Si Si O O O O O Si Si O Si O O O O O Si Si Si O Si Si Si Si O O O O O O Si O O O O O O O O O O Si Si Si O O Si O O Si O O O Si O O O O O Hf O O Hf O O O O Hf O O O O O O O Hf O Hf O Hf O O Hf O O Hf Hf Hf Hf O Hf Hf O O Hf O O Hf O O O O O O Hf Hf O Hf O O O O O Hf Hf Hf O O Hf O Hf O O Hf O O O Ti Dy O Ti O O Dy O O Ti O O O Ti O O O O O Dy O Dy", "tags": "1011010000011000100100010110010101111111100011011001010111101110100100012111122221221221111122111222111211122112121221212111211212122222122112221111111111111111111111", "positions_angstrom": [[2.303, 6.486, 10.402], [8.428, 9.501, 7.439], [1.162, 2.566, 9.664], [0.638, 4.21, 19.026], [6.46, 1.243, 5.962], [7.229, 9.685, 11.99], [7.334, 5.438, 5.68], [0.918, 10.482, 6.477], [5.293, 10.36, 8.207], [8.407, 6.592, 6.138], [3.147, 2.494, 6.046], [9.321, 5.11, 12.881], [7.193, 8.3, 11.263], [2.041, 4.934, 6.016], [6.105, 4.55, 7.929], [6.341, 0.931, 7.555], [5.22, 0.102, 9.798], [0.314, 2.493, 8.289], [7.405, 8.448, 8.134], [1.562, 9.735, 10.518], [0.814, 1.424, 7.199], [8.409, 8.034, 5.307], [5.873, 8.886, 7.746], [0.265, 6.107, 17.462], [0.693, 5.272, 6.884], [3.485, 8.745, 13.677], [5.528, 1.56, 12.118], [3.574, 0.929, 6.091], [9.287, 2.164, 8.682], [5.163, 2.712, 9.699], [3.861, 0.274, 7.566], [2.611, 10.11, 13.272], [2.281, 0.068, 5.579], [0.489, 9.394, 9.309], [2.727, 6.53, 11.961], [0.198, 5.132, 12.087], [4.986, 5.288, 10.062], [0.866, 6.508, 9.647], [8.941, 1.227, 9.928], [7.974, 6.028, 12.813], [1.468, 10.25, 12.092], [7.872, 6.982, 7.63], [10.147, 10.115, 5.528], [5.003, 0.852, 5.293], [4.903, 9.461, 13.843], [0.056, 7.89, 9.642], [0.218, 3.897, 7.548], [5.758, 1.454, 10.545], [1.728, 1.34, 11.884], [9.927, 5.966, 6.112], [1.153, 6.205, 8.111], [5.781, 7.447, 11.358], [7.592, 0.254, 5.302], [3.161, 8.026, 12.244], [3.555, 4.084, 8.056], [7.414, 1.378, 10.37], [6.714, 5.161, 12.174], [4.024, 5.631, 12.344], [0.741, 2.382, 11.222], [6.264, 4.364, 6.298], [5.419, 5.876, 11.495], [9.707, 10.343, 9.629], [10.46, 5.48, 10.518], [4.898, 4.13, 8.97], [9.683, 1.837, 11.288], [6.743, 2.852, 5.848], [3.355, 4.049, 6.431], [0.88, 3.681, 12.128], [0.94, 9.397, 7.681], [4.732, 4.597, 5.742], [8.635, 9.6, 5.83], [7.54, 8.52, 9.702], [4.536, 9.427, 21.453], [5.627, 9.515, 17.644], [2.966, 6.018, 17.398], [0.328, 9.385, 17.718], [6.861, 5.858, 15.947], [7.305, 0.681, 23.213], [2.007, 9.425, 21.247], [0.765, 2.428, 22.835], [7.305, 7.683, 23.225], [8.291, 9.801, 14.474], [7.304, 4.176, 23.219], [4.862, 4.181, 23.262], [4.373, 0.719, 17.902], [4.861, 7.675, 23.264], [4.54, 2.43, 21.448], [8.427, 7.725, 19.641], [5.584, 2.506, 17.618], [6.526, 1.39, 14.666], [3.103, 4.257, 19.616], [10.326, 7.908, 15.476], [6.01, 2.428, 22.842], [9.783, 9.427, 21.456], [4.41, 4.069, 18.098], [7.637, 6.556, 14.269], [7.059, 2.41, 19.107], [4.863, 0.68, 23.264], [7.256, 5.936, 21.264], [6.008, 9.427, 22.845], [5.615, 7.514, 15.992], [5.889, 7.637, 19.252], [9.67, 0.574, 17.808], [0.76, 5.928, 22.838], [1.685, 2.452, 19.137], [1.789, 9.414, 19.147], [0.19, 2.414, 17.307], [3.422, 7.678, 21.733], [6.004, 5.929, 22.845], [3.047, 2.48, 17.686], [8.002, 1.785, 17.25], [8.669, 7.679, 21.746], [0.105, 9.826, 12.846], [7.254, 9.429, 21.26], [7.036, 5.842, 19.196], [4.539, 5.93, 21.445], [10.117, 4.182, 23.266], [8.448, 0.687, 19.557], [2.058, 7.681, 23.211], [5.813, 4.109, 19.55], [9.785, 5.931, 21.452], [1.758, 5.997, 19.127], [7.001, 9.451, 19.164], [3.105, 0.672, 19.586], [3.425, 4.179, 21.73], [3.174, 7.578, 19.566], [4.444, 0.543, 15.924], [2.011, 2.43, 21.247], [3.154, 9.325, 17.698], [2.058, 4.175, 23.204], [4.489, 7.695, 17.773], [3.427, 0.678, 21.73], [8.673, 4.18, 21.745], [10.118, 0.679, 23.264], [9.787, 2.432, 21.452], [0.763, 9.425, 22.837], [8.29, 9.427, 17.536], [8.675, 0.679, 21.742], [2.058, 0.676, 23.201], [8.352, 4.182, 19.448], [9.612, 7.784, 17.965], [2.009, 5.934, 21.251], [10.116, 7.676, 23.269], [7.26, 2.434, 21.258], [10.095, 4.294, 17.31], [1.443, 6.398, 15.573], [1.36, 6.081, 12.811], [7.51, 2.701, 15.637], [6.279, 4.056, 15.277], [2.87, 7.825, 14.816], [4.138, 1.25, 14.008], [1.958, 2.109, 14.58], [0.612, 7.642, 19.424], [0.412, 2.334, 15.287], [8.018, 6.535, 17.476], [5.89, 0.717, 19.393], [9.022, 2.406, 14.488], [10.017, 9.492, 14.65], [8.32, 7.252, 11.822], [5.581, 5.646, 17.629], [8.457, 4.27, 16.526], [0.554, 4.275, 15.685], [0.61, 0.758, 19.263], [7.789, 0.972, 12.972], [10.43, 0.456, 15.699], [6.293, 9.611, 15.545]]}, "notes_on_the_results": {"known_limit": "Where our DFT code holds a lanthanide's 4f shell in the core, it uses pslibrary's PAW files with an added f projector. That projector was set by agreement with VASP, so a repeat in VASP isn't wholly independent. "}, "run_times": ["melt and quench of 2 cells with the learned potential PET-MAD, 64 runs (166 atoms): 2,446 to 5,198 s each on 4 vCPUs (AMD EPYC, Intel Xeon).", "r²SCAN relaxation in our DFT code, 127 runs (166 atoms): 114 to 1,018 s each on 16 vCPUs (AMD EPYC, Intel Xeon).", "HSE06 single point in our DFT code, 4 runs (166 atoms): 541 to 1,932 s each on 16 vCPUs (AMD EPYC, Intel Xeon)."]}